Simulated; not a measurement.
{"formula": "Ti2Sn(PO4)3", "space_group": "R-3c", "property": "Bader charges", "method": {"name": "r²SCAN+U (U = 1.4 eV on Ti), with Bader's analysis of the density", "program": "our DFT code", "known_error": "In our tests on over 100 crystals, our DFT code's and VASP's mean charges of an element differed by 0.01 e in the median, and by about 0.3 e at most, in perchlorates, where our DFT code's match a calculation with all the electrons."}, "notes": ["A Bader charge is not an oxidation state: in a salt it's usually smaller, and in an alloy it also counts how the atoms share the space.", "Our own script averages the atoms' charges, and gives any maximum of the density on a bond between two like atoms of a non-metal or metalloid to those atoms.", "The values leave out spin–orbit coupling.", "The remaining notes are on the crystal's structure and ground state.", "r²SCAN+U can choose the wrong magnetic order, or give one to a crystal that really has none.", "A U can give moments to a compound with one d electron that really has none, as it does the metal SrVO₃, and VO₂, whose ions really pair."], "caution": "The crystal's structure or ground state is in some doubt; see the notes after the results.", "structure": {"cell": {"a": 8.596, "c": 22.45}, "sites": [["Ti", "12c", 0, 0, 0.149], ["Sn", "6b", 0, 0, 0], ["P", "18e", 0.2893, 0, 0.25], ["O", "36f", 0.0237, 0.2028, 0.1938], ["O", "36f", 0.0245, 0.19, 0.9112]], "relaxed_in": "r²SCAN+U (U = 1.4 eV on Ti)", "starting_structure": "a calculated one from the Materials Project"}, "values": {"mean_charges_e": {"Ti": 2.36, "Sn": 1.6, "P": 3.9, "O": -1.5}, "mean_basin_volumes_Å3": {"Ti": 7.3, "Sn": 22.4, "P": 2.8, "O": 15.8}}, "ground_state": {"method": "r²SCAN+U", "program": "our DFT code", "energy_above_hull_meV_per_atom": 24, "magnetic_order": "ferromagnetic", "kind_of_order_is_decided_in_this_method": false}, "notes_on_the_results": {"notes": ["The remaining notes are on the crystal's structure and ground state.", "The magnetic order is undecided, since the lowest states are too close to rank with confidence."]}, "run_times": {"this_property": ["Our DFT code, r²SCAN+U single point with Bader charges (36 atoms, 128 k-points, spin-polarised): 63 s on 16 vCPUs (AMD EPYC)."]}}